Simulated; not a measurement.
{"formula": "Sr2ScTaO6", "space_group": "P2_1/c", "property": "point defect", "of": {"defect": "Ti on Ta's site"}, "method": {"name": "r²SCAN supercell at one k-point, searched from several starting structures in PBEsol, corrected for its size, and set against HSE06's band edges", "program": "VASP 6.6.1, with our DFT code for the band edges and the permittivity, and pydefect 0.10.1 for the correction", "known_error": "Twenty-four acceptors' levels were 0.26 eV from measured ones on average, and mostly too deep, and localised holes were up to 0.8 eV too deep; formation energies were 0.5 eV off for Schottky and Frenkel pairs, nearly all in halides, and a like calculation of neutral oxygen vacancies was 0.8 eV off."}, "notes": ["Charges from +3 to −2 were calculated, in a supercell of 80 atoms whose images lie 11.4 Å apart. There, at one mean-value k-point, away from Γ, VASP relaxed 18 defect structures with PBEsol, and then, with r²SCAN, the best at each charge that the defect held. A relaxation stops, often at its first step in the second functional, once it is predicted to gain under 4 meV more in the first or 8 meV in the second, and that gain is counted. One that runs out of steps may have up to 50 meV left. The size correction (after Kumagai and Oba) uses a static permittivity of 30 to 36 by axis.", "The remaining notes are on the crystal's structure and ground state.", "In a wide-gap oxide of Ti, V, Nb, Ta, Mo or W, the gap in r²SCAN is typically 0 to 15% below the measured edge of absorption, by our tests."], "caution": "Some of these results are doubtful; see the notes after them.", "values": {"host_band_gap_eV": 5.09, "stable_charges": [1, 0, -1, -2], "further_charges_may_be_stable": true, "transition_levels": [{"charges": "+1/0", "above_valence_band_eV": null, "below_conduction_band_eV": null}, {"charges": "0/-1", "above_valence_band_eV": 0.98, "below_conduction_band_eV": 4.12, "kind": "hole localised at the defect"}, {"charges": "-1/-2", "above_valence_band_eV": 4.94, "below_conduction_band_eV": 0.15}], "formation_energy_with_fermi_level_at_valence_band_top_eV": {"+1": 0.39, "0": 1.12, "-1": 2.1, "-2": 7.04}, "formation_energy_with_fermi_level_in_mid_gap_eV": -0.45, "growth_for_these_energies": {"favours_the_defect": "most", "chemical_potentials_from_elements_at_0_K_eV": {"Ti": -8.89, "Ta": -10.23}, "in_equilibrium_with": ["O₂ gas at 1000 K and 1 bar", "solid SrSc₂O₄ from the Materials Project", "solid Sr₃Ti₂O₇ from the Materials Project"]}, "unpaired_electrons": {"+1": 0, "0": 1, "-1": 0, "-2": 1}, "capture_of_a_carrier": {"charge_before": 0, "captures": "electron", "zero_phonon_line_eV": 4.12, "relaxation_energy_eV": 1.04, "mean_phonon_energy_meV": 59, "huang_rhys_factor": 17.5, "classical_barrier_to_nonradiative_capture_eV": 2.29, "emission_peak_if_radiative_eV": 3.08, "emission_width_at_300_K_eV": 0.65}}, "structure": {"cell": {"a": 5.703, "b": 5.704, "c": 9.862, "beta": 125.28}, "sites": [["Sr", "4e", 0.2539, 0.0201, 0.7499], ["Sc", "2a", 0, 0, 0], ["Ta", "2d", 0.5, 0, 0.5], ["O", "4e", 0.197, 0.0098, 0.2569], ["O", "4e", 0.2619, 0.7173, 0.0309], ["O", "4e", 0.3153, 0.2299, 0.0316]], "relaxed_in": "r²SCAN", "starting_structure": "a calculated one from the Materials Project"}, "ground_state": {"method": "r²SCAN", "program": "our DFT code", "energy_above_hull_meV_per_atom": 0, "magnetic_order": "none"}, "notes_on_the_results": {"notes": ["Aligned by the mean electrostatic potential, HSE06's valence-band top lies 0.72 eV below r²SCAN's, and its conduction-band bottom 0.34 eV above r²SCAN's, whose gap is 4.03 eV with the supercell's settings. These values leave out spin–orbit coupling, which narrows the ground state's gap by 0.06 eV. Unless it is said below, a deep level stays put while those edges move, so its depth changes by that edge's shift.", "The level (+1/0) isn't settled, since if the localised hole comes out too deep, it comes out too near the valence band. The crossing (+1/−1) doesn't depend on that, and lies 0.86 eV above the valence-band top. At the level (0/−1) the hole is localised on a single O (one with 1 Sc, 4 Sr and 1 Ti neighbours). Its energy is taken from the orbital that it empties, in the distorted cell with that orbital filled, since r²SCAN would spread it out, and moves with the valence-band top from r²SCAN to HSE06. It isn't clear whether one of its orbitals shifts with a band edge from r²SCAN to HSE06, which leaves its level (+2/+1) unsettled.", "At a charge of −1, it has 6 O at 1.98 Å, where Ta had 6 O at 1.99 Å. At a charge of −2, with one unpaired electron and 60% of the atoms' spin on one Ti, it has 6 O at 2.01 Å, where Ta had 6 O at 1.99 Å. At a charge of +1, it has 6 O at 1.84 to 2.10 Å, where Ta had 6 O at 1.99 Å, and one O atom has moved 0.9 Å off its site, and two O have formed a bond of 1.52 Å. At a charge of +2, with one unpaired electron and 48% of the atoms' spin on four O, it has 6 O at 1.83 to 2.11 Å, where Ta had 6 O at 1.99 Å, and lies 0.3 Å off the site, and one O atom has moved 1.0 Å off its site, and two O have formed a bond of 1.47 Å. At a charge of 0 the defect has the localised hole. 64% of its orbital is on one O, with 19% in all on two more O nearby. The first O's bond to Ti, of 1.98 Å, lengthens by 0.13 Å, its bond to Sc, of 2.07 Å, lengthens by 0.10 Å, and its 4 bonds to Sr, of 2.53 to 3.04 Å, lengthen by between 0.02 and 0.08 Å.", "At a charge of 0 the defect can capture an electron from the conduction-band bottom, which frees 4.12 eV. The atoms then move, by 2.1 amu^½ Å in mass-weighted distance, and give 1.04 eV to phonons, so the emission peaks at 3.08 eV. Of that relaxation, 0.38 eV is the correction for the cell's size, mostly for the ions' polarisation beyond it. The motion and its forces are only those within the cell. By the forces that set off that motion, the phonons' mean energy is 59 meV, and so the Huang–Rhys factor is 17. That makes the band 0.58 eV wide at half its height in the cold, and 0.65 eV at 300 K. The two states' parabolas cross 2.3 eV up, which is the classical barrier to capture without light. Any error in HSE06's gap passes into these energies. Stiff modes rule the phonons' mean energy, so the Huang–Rhys factor is a lower bound. In our tests in GaN, this method's emission peaks were 0.15 to 0.9 eV too low.", "Where Ti has a partly filled d or f shell, its levels are less sure, since r²SCAN misplaces such a shell. That near the conduction-band bottom, and at so high a charge, (−1/−2) may not lie in the gap at all, given the error of the correction for the cell's size.", "At a charge of +2 the last hole lies on the host, is repelled by the defect, and is bound by less than the valence-band top moves from r²SCAN to HSE06, so that charge isn't counted. By this method a hole also traps itself in the perfect crystal, by 0.53 eV, so no more than the rest of its depth binds it to the defect. Whether a charge more positive than +1 is stable isn't known, since that turns on an energy that this method can't give.", "These numbers aren't settled, and are only for information. With the Fermi level at the valence-band top, the formation energy came out at 0.63 eV at a charge of +3 and −0.28 eV at +2. Counted from the valence-band top, the runs put the level (+2/+1) at 0.67 eV and the level (+1/0) at 0.74 eV.", "O₂ is taken as no richer than at 1000 K and 1 bar, and all else is at 0 K. With the Fermi level less than 3.00 eV below the conduction-band bottom its energy is below zero, so it would form until it had pushed the Fermi level back.", "The level (−1/−2) lies inside r²SCAN's own conduction band, and would leave the gap if it moved with that edge to HSE06's. The charge 0 is stable by only 0.12 eV, which is within this method's error, so it may not be stable at all. This Ti has no valence electron left to give once the defect's charge is −1, so at +1 the further holes are on the host's atoms. Only the nearest neighbours are listed, so longer bonds may be left out. In such a compound of Ta, HSE06's gap may be too wide as well as too narrow, and the levels' depths err with it. The edges' error also passes into the formation energies of charged states, and of those with a shallow or localised carrier."]}, "run_times": {"this_property": ["Our DFT code, r²SCAN single point (20 atoms, 36 k-points): 6 s on 4 vCPUs (Intel Xeon 6975P-C).", "Our DFT code, HSE06 single point with band energies (20 atoms, 24 k-points, bands at 3 k-points): 56 s on 16 vCPUs (AMD EPYC).", "Our DFT code, r²SCAN single point with band energies (20 atoms, 80 k-points, bands at 4 k-points): 27 s on 4 vCPUs (Intel Xeon).", "Our DFT code, r²SCAN DFPT Γ-point phonons, permittivity and Born charges with their ground state (20 atoms, 36 k-points, further k-points of its own for the field's response): 39 s on 16 vCPUs (AMD EPYC).", "pydefect, finite-size charge corrections, 27 runs: 2 to 4 s each on 4 vCPUs (Intel Xeon), summing to 66 s.", "Its runs, timed or not, include those on the perfect crystal, and any on an element, but not those behind its hull of competing phases."]}}